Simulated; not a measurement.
{"formula": "Ba2MgScSe5", "space_group": "Cmc2_1", "property": "orbital make-up of the electronic states", "method": {"name": "r²SCAN+rVV10, with Löwdin's projections of the states", "program": "our DFT code", "known_error": "In our tests on 61 crystals, our DFT code and VASP agreed within 0.05 eV on a centre and 1 point on a share nine times in ten, but another choice of orbitals often changes a share by 10 to 60% of itself, and typically moves a centre by 0.1 eV, or by 0.3 for an early metal's d and 0.7 for a metal's p."}, "notes": ["Our DFT code projects the states on free atoms' orbitals, made orthogonal by Löwdin's method, and our own script averages over energy, so counts and shares are approximate.", "A shell's centre is the mean energy of the middle 80% of its filled states, over all its element's atoms, and its marks are the means around their 10% and 90% points. Its count includes its share of the bonds, so a formally empty shell has one too.", "Energies are from the Fermi level, and states are counted down to −17 eV. A shell may have gaps between its marks, so its centre is a mean and needn't be a level. Weight in a distant band can pull a mark far out, and the centre too.", "Densities of states are of both spins, and are converged to about 5%, except beside narrow peaks and in dips. Those at the Fermi level are averaged over about 0.1 eV, so beside a steep edge they take in its tail.", "The rest of the states lies in shells that aren't named, such as most elements' outer s, or in no orbital, as between the atoms. Most metals' empty p shells aren't projected on, so their neighbours' counts and shares take in part of that weight.", "The empty d shell of Ba is projected on for the shares, and not for the counts.", "The d shells of Ba and Sc are wide enough to take in part of the neighbours' states, so their weight in the filled states and at the Fermi level can be too high.", "These states are calculated without spin–orbit coupling, which would split Ba 5p and Se 4p."], "structure": {"cell": {"a": 4.264, "b": 18.18, "c": 13.02}, "sites": [["Ba", "4a", 0, 0.1123, 0], ["Ba", "4a", 0, 0.1329, 0.3775], ["Mg", "4a", 0, 0.4469, 0.2382], ["Sc", "4a", 0, 0.2077, 0.6738], ["Se", "4a", 0, 0.0579, 0.6343], ["Se", "4a", 0, 0.29, 0.04], ["Se", "4a", 0, 0.3099, 0.3124], ["Se", "4a", 0, 0.3521, 0.6843], ["Se", "4a", 0, 0.495, 0.9124]], "relaxed_in": "r²SCAN+rVV10", "starting_structure": "a calculated one from the Alexandria database"}, "values": {"filled_shells": {"Ba 5p": {"electrons_per_atom": 6.0, "centre_eV": -11.89, "lower_mark_eV": -12.7, "upper_mark_eV": -10.8}, "Sc 3d": {"electrons_per_atom": 1.6, "centre_eV": null, "lower_mark_eV": null, "upper_mark_eV": -0.7}, "Se 4p": {"electrons_per_atom": 5.1, "centre_eV": -1.45, "lower_mark_eV": -2.9, "upper_mark_eV": -0.3}}, "states_at_the_fermi_level_per_eV_per_atom": 0.68, "mean_states_per_eV_per_atom_in_ranges_from_the_fermi_level": {"−1.5 to 0 eV": 1.13, "−0.3 to 0 eV": 0.94, "0 to 0.3 eV": 0.37, "0 to 1.5 eV": 0.075}, "shares_at_the_fermi_level_percent": {"Se 4p": 92, "Ba 5d": 4, "Sc 3d": 1, "the rest": 3}, "states_at_the_fermi_level_per_eV_per_atom_of_its_element": {"Ba 5d": 0.11, "Sc 3d": 0.067, "Se 4p": 1.13}}, "ground_state": {"method": "r²SCAN+rVV10", "program": "our DFT code", "energy_above_hull_meV_per_atom": 103, "magnetic_order": "none"}, "notes_on_the_results": {"notes": ["Part of Sc 3d lies far down, among the s bands, which pull its lower mark down to −7.6 eV, and can pull its centre too, which comes out at −1.86 eV, so neither is given as a value.", "Within 1.5 eV of the Fermi level the density of states, per eV and atom and averaged over about 0.1 eV, is highest (1.49) at −0.95 eV. It stays above half of that from −2.08 to −0.03 eV, which reaches beyond those 1.5 eV. Within 1.5 eV of the Fermi level it is lowest (0.000) at +1.20 eV."]}, "run_times": {"this_property": ["Our DFT code, r²SCAN+rVV10 single point with density of states, 2 runs (18 atoms, 243 k-points, 1,280-point k-mesh for the density of states): 3.1 to 4.2 min each on 16 vCPUs (AMD EPYC).", "Of these, the runs added for the analysis of the shells (methods run: r²SCAN+rVV10) used 67 vCPU-minutes.", "Of these, the runs added for the analysis of the Fermi level (methods run: r²SCAN+rVV10) used 49 vCPU-minutes.", "A calculation may also rest on runs that weren't added for it."]}}